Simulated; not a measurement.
{"formula": "LiEuP4O12", "space_group": "C2/c", "property": "Bader charges", "method": {"name": "r²SCAN, with Bader's analysis of the density", "program": "our DFT code", "known_error": "In our tests on over 100 crystals, our DFT code's and VASP's mean charges of an element differed by 0.01 e in the median, and by about 0.3 e at most, in perchlorates, where our DFT code's match a calculation with all the electrons."}, "notes": ["Sites are numbered by element in the order of the structure's list, and are given only where an element's atoms differ by 0.05 e or more.", "A Bader charge is not an oxidation state: in a salt it's usually smaller, and in an alloy it also counts how the atoms share the space.", "Our own script averages the atoms' charges, and gives any maximum of the density on a bond between two like atoms of a non-metal or metalloid to those atoms.", "The remaining notes are on the crystal's structure and ground state.", "r²SCAN puts Eu's filled 4f levels too high, which narrows the gap of a compound of divalent Eu or closes it, and its volume can be 5% too small. It also binds trivalent Eu too weakly, by about 0.6 eV for each Eu atom beyond its usual error, in our test against measurement.", "Beside the open 4f shell of trivalent Ce, Eu or Yb, the gap in r²SCAN usually opens at the 4f levels, and was 4 to 8 times too narrow in our tests on five oxides.", "r²SCAN can choose the wrong magnetic order, or give one to a crystal that really has none."], "caution": "The crystal's structure or ground state is in some doubt; see the notes after the results.", "values": {"mean_charges_e": {"Li": 0.91, "Eu": 2.31, "P": 3.89, "O": -1.56}, "charges_of_unlike_sites_e": {"O1": -1.57, "O2": -1.55, "O3": -1.53, "O4": -1.52, "O5": -1.61, "O6": -1.6}, "mean_basin_volumes_Å3": {"Li": 3.1, "Eu": 14.9, "P": 2.8, "O": 16.1}}, "structure": {"cell": {"a": 16.35, "b": 7.051, "c": 9.704, "beta": 126.11}, "sites": [["Li", "4e", 0, 0.2027, 0.25], ["Eu", "4e", 0, 0.6989, 0.25], ["P", "8f", 0.1376, 0.0586, 0.1614], ["P", "8f", 0.1478, 0.3414, 0.5958], ["O", "8f", 0.0646, 0.0067, 0.2009], ["O", "8f", 0.0732, 0.4046, 0.4159], ["O", "8f", 0.1138, 0.2226, 0.047], ["O", "8f", 0.1284, 0.3812, 0.7249], ["O", "8f", 0.1591, 0.1173, 0.5842], ["O", "8f", 0.2439, 0.0862, 0.3432]], "relaxed_in": "r²SCAN", "starting_structure": "a calculated one from the Materials Project"}, "ground_state": {"method": "r²SCAN", "program": "our DFT code", "energy_above_hull_meV_per_atom": 0, "magnetic_order": "ferromagnetic", "kind_of_order_is_decided_in_this_method": false}, "notes_on_the_results": {"notes": ["The remaining notes are on the crystal's structure and ground state.", "Its Eu has a moment of about 6 μB, which marks it as trivalent, or nearly so. The real trivalent ion has no moment in its ground state, since its orbital moment, which is left out here, cancels its spin. r²SCAN also puts its one empty majority-spin 4f level at or just above the Fermi level, which closes any real gap or makes it far too narrow.", "The magnetic order is undecided, since the lowest states are too close to rank with confidence."]}, "run_times": {"this_property": ["Our DFT code, r²SCAN single point with Bader charges (36 atoms, 96 k-points, spin-polarised): 1.7 min on 16 vCPUs (AMD EPYC)."]}}